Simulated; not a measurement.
{"formula": "Ba2Mg2Bi3", "space_group": "C2/m", "property": "electric field gradients and quadrupole couplings", "method": {"name": "r²SCAN+rVV10", "program": "dft", "known_error": "In our tests on 74 crystals, 83 quadrupole couplings of various elements lay typically 10% from the measured ones, and within 25% four times in five, though small ones can be far off."}, "notes": ["The gradients are for atoms at rest. Vzz is the tensor's principal value of largest size. A coupling is the size of eQVzz/h, for the isotope's tabulated quadrupole moment Q (Stone, IAEA, INDC(NDS)-0833, 2021, and for Bi arXiv:2503.19488). A site's number counts its element's sites in the structure's order. The gradients are calculated with harder PAW data than usual, which can change the gradients at elements other than Bi by about a tenth.", "Spin–orbit coupling is left out, which can move the gradients at and beside Bi. In our tests it moved some heavy elements' by next to nothing, and Bi's in Bi₂Se₃ by over half.", "The remaining notes are on the crystal's structure and ground state.", "The ground state's two gaps alone don't show whether spin–orbit coupling has inverted the bands.", "Without spin–orbit coupling, the gap in r²SCAN+rVV10 of a compound of Pb, Bi or Po can be far wider than the real one, as it is in PbTe and Bi₂Te₃.", "With spin–orbit coupling a gap in r²SCAN+rVV10 is usually too narrow, unless the bands are inverted, so it needn't be nearer the real one than the gap without."], "caution": "Some of these results are doubtful; see the notes after them.", "structure": {"cell": {"a": 18.401, "b": 4.911, "c": 13.713, "beta": 126.1}, "sites": [["Ba", "4i", 0.1052, 0, 0.4526], ["Ba", "4i", 0.2344, 0, 0.8361], ["Mg", "4i", 0.0852, 0, 0.1536], ["Mg", "4i", 0.4641, 0, 0.1851], ["Bi", "4i", 0.1131, 0, 0.9614], ["Bi", "4i", 0.3437, 0, 0.6944], ["Bi", "4i", 0.4202, 0, 0.3686]], "relaxed_in": "r²SCAN+rVV10", "starting_structure": "a calculated one from the Alexandria database"}, "values": {"sites": {"Ba1": {"Vzz_1e21_V_per_m2": 3.51, "asymmetry": 0.31, "isotope": "137Ba", "quadrupole_coupling_size_MHz": 20.0, "highest_NQR_line_MHz": 10.2}, "Ba2": {"Vzz_1e21_V_per_m2": 3.58, "asymmetry": 0.82, "isotope": "137Ba", "quadrupole_coupling_size_MHz": 20.4, "highest_NQR_line_MHz": 11.3}, "Mg1": {"Vzz_1e21_V_per_m2": 0.46, "asymmetry": 0.57, "isotope": "25Mg", "quadrupole_coupling_size_MHz": 2.2, "highest_NQR_line_MHz": 0.625}, "Mg2": {"Vzz_1e21_V_per_m2": 0.59, "asymmetry": 0.93, "isotope": "25Mg", "quadrupole_coupling_size_MHz": 2.83, "highest_NQR_line_MHz": 0.759}, "Bi1": {"Vzz_1e21_V_per_m2": 8.91, "asymmetry": 0.42, "Vzz_axis": "at 57° to its shortest bond (to Mg)", "isotope": "209Bi", "quadrupole_coupling_size_MHz": 90.9, "highest_NQR_line_MHz": 14.9}, "Bi2": {"Vzz_1e21_V_per_m2": -17.6, "asymmetry": 0.21, "Vzz_axis": "at 70° to its shortest bond (to Mg)", "isotope": "209Bi", "quadrupole_coupling_size_MHz": 180, "highest_NQR_line_MHz": 29.9}, "Bi3": {"Vzz_1e21_V_per_m2": 97.8, "asymmetry": 0.36, "Vzz_axis": "towards a neighbouring Bi", "isotope": "209Bi", "quadrupole_coupling_size_MHz": 998, "highest_NQR_line_MHz": 165}}}, "ground_state": {"method": "r²SCAN+rVV10", "program": "dft", "energy_above_hull_meV_per_atom": 3, "magnetic_order": "none"}, "notes_on_the_results": {"notes": ["By Löwdin's projections, Bi1's p orbital along the axis of Vzz holds 1.47 electrons, and the two across it 1.52 each on average; Bi2's p orbital along the axis of Vzz holds 1.47 electrons, and the two across it 1.46 each on average; Bi3's p orbital along the axis of Vzz holds 0.94 electrons, and the two across it 1.44 each on average. These counts move charge from anions to cations, so they compare only between sites with like neighbours, and to about 0.03 electron. In our tests such counts followed large changes of a gradient, but not always those of about 10%.", "Where the asymmetry is near 1, Vzz's sign and axis say little."]}, "run_times": {"this_property": ["r²SCAN+rVV10 single point with electric field gradients (14 atoms, 80 k-points, 800 eV cutoff): 45 s on 16 vCPUs (AMD EPYC).", "r²SCAN+rVV10 single point (14 atoms, 80 k-points): 22 s on 16 vCPUs (AMD EPYC).", "Together these used 18 vCPU-minutes."]}}